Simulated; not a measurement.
{"formula": "MgTiW(PO4)3", "space_group": "Cc", "property": "electric field gradients and quadrupole couplings", "method": {"name": "r²SCAN+U (U = 1.4 eV on Ti and 3 eV on W)", "program": "dft", "known_error": "In our tests on 74 crystals, none a known magnet or with a U, 83 quadrupole couplings lay typically 10% from the measured ones, but small ones can be far off, and in four salts with nearly degenerate d orbitals Fe's Mössbauer splittings were mostly 1.6 to 3 times too large."}, "notes": ["The gradients are for atoms at rest. Vzz is the tensor's principal value of largest size. A coupling is the size of eQVzz/h, for the isotope's tabulated quadrupole moment Q (Stone, IAEA, INDC(NDS)-0833, 2021). A site's number counts its element's sites in the structure's order.", "Spin–orbit coupling is left out, which can move the gradients at and beside W. In our tests it moved some heavy elements' by next to nothing, and Bi's in Bi₂Se₃ by over half.", "We haven't compared a gradient at W with measurement, so the known error doesn't cover it.", "The gradients are those of the magnetic state, whose order, uneven filling of the orbitals or slight distortion can give a site a gradient or an asymmetry that the structure's symmetry forbids. Where it makes a site's atoms differ, the largest is given. An NQR line leaves out the hyperfine field of that order, which would split it.", "The remaining notes are on the crystal's structure and ground state.", "The gap in r²SCAN+U may be too narrow, but a U on Mo or W can also open a gap in a crystal that is really a metal.", "The magnetic orders were compared without spin–orbit coupling, which is strong on W, and can change which is lowest.", "r²SCAN+U can choose the wrong magnetic order, or give one to a crystal that really has none.", "A U can give moments to a compound with one d electron that really has none, as it does the metal SrVO₃, and VO₂, whose ions really pair.", "With a U, an order of the d orbitals can distort a crystal far more than it really does."], "caution": "Some of these results are doubtful; see the notes after them.", "values": {"sites": {"Mg": {"Vzz_1e21_V_per_m2": -0.84, "asymmetry": 0.33, "isotope": "25Mg", "quadrupole_coupling_size_MHz": 4.05, "highest_NQR_line_MHz": 1.19}, "Ti": {"Vzz_1e21_V_per_m2": -8.51, "asymmetry": 0.43, "Vzz_axis": "at 65° to its shortest bond (to O)", "isotope": "49Ti", "quadrupole_coupling_size_MHz": 50.8, "highest_NQR_line_MHz": 10.7}, "W": {"Vzz_1e21_V_per_m2": -24.2, "asymmetry": 0.88}, "P1": {"Vzz_1e21_V_per_m2": 2.04, "asymmetry": 0.85}, "P2": {"Vzz_1e21_V_per_m2": 2.02, "asymmetry": 0.79}, "P3": {"Vzz_1e21_V_per_m2": 1.8, "asymmetry": 0.42}, "O1": {"Vzz_1e21_V_per_m2": 9.57, "asymmetry": 0.56, "isotope": "17O", "quadrupole_coupling_size_MHz": 5.92, "highest_NQR_line_MHz": 1.69}, "O2": {"Vzz_1e21_V_per_m2": 9.42, "asymmetry": 0.45, "isotope": "17O", "quadrupole_coupling_size_MHz": 5.83, "highest_NQR_line_MHz": 1.69}, "O3": {"Vzz_1e21_V_per_m2": 9.37, "asymmetry": 0.1, "isotope": "17O", "quadrupole_coupling_size_MHz": 5.8, "highest_NQR_line_MHz": 1.74}, "O4": {"Vzz_1e21_V_per_m2": 9.38, "asymmetry": 0.45, "isotope": "17O", "quadrupole_coupling_size_MHz": 5.81, "highest_NQR_line_MHz": 1.68}, "O5": {"Vzz_1e21_V_per_m2": 9.33, "asymmetry": 0.01, "isotope": "17O", "quadrupole_coupling_size_MHz": 5.77, "highest_NQR_line_MHz": 1.73}, "O6": {"Vzz_1e21_V_per_m2": 10.8, "asymmetry": 0.16, "isotope": "17O", "quadrupole_coupling_size_MHz": 6.68, "highest_NQR_line_MHz": 1.99}, "O7": {"Vzz_1e21_V_per_m2": 9.25, "asymmetry": 0.05, "isotope": "17O", "quadrupole_coupling_size_MHz": 5.73, "highest_NQR_line_MHz": 1.72}, "O8": {"Vzz_1e21_V_per_m2": 10.7, "asymmetry": 0.28, "isotope": "17O", "quadrupole_coupling_size_MHz": 6.61, "highest_NQR_line_MHz": 1.95}, "O9": {"Vzz_1e21_V_per_m2": 9.8, "asymmetry": 0.79, "isotope": "17O", "quadrupole_coupling_size_MHz": 6.07, "highest_NQR_line_MHz": 1.66}, "O10": {"Vzz_1e21_V_per_m2": 11.5, "asymmetry": 0.17, "isotope": "17O", "quadrupole_coupling_size_MHz": 7.11, "highest_NQR_line_MHz": 2.12}, "O11": {"Vzz_1e21_V_per_m2": 9.61, "asymmetry": 0.64, "isotope": "17O", "quadrupole_coupling_size_MHz": 5.95, "highest_NQR_line_MHz": 1.67}, "O12": {"Vzz_1e21_V_per_m2": 9.46, "asymmetry": 0.44, "isotope": "17O", "quadrupole_coupling_size_MHz": 5.85, "highest_NQR_line_MHz": 1.7}}}, "structure": {"cell": {"a": 14.649, "b": 8.663, "c": 8.592, "beta": 124.04}, "sites": [["Mg", "4a", 0, 0.2499, 0], ["Ti", "4a", 0.1433, 0.2502, 0.8672], ["W", "4a", 0.3556, 0.248, 0.6494], ["P", "4a", 0.0991, 0.3971, 0.4637], ["P", "4a", 0.2466, 0.0476, 0.258], ["P", "4a", 0.3957, 0.3977, 0.0578], ["O", "4a", 0.0126, 0.3264, 0.2654], ["O", "4a", 0.0805, 0.4277, 0.9484], ["O", "4a", 0.0867, 0.3374, 0.6152], ["O", "4a", 0.1564, 0.1508, 0.102], ["O", "4a", 0.1942, 0.0504, 0.8323], ["O", "4a", 0.2089, 0.3483, 0.4952], ["O", "4a", 0.2837, 0.3602, 0.018], ["O", "4a", 0.3036, 0.0518, 0.6877], ["O", "4a", 0.3415, 0.151, 0.4122], ["O", "4a", 0.4067, 0.3463, 0.9003], ["O", "4a", 0.4164, 0.4233, 0.5712], ["O", "4a", 0.4821, 0.3271, 0.2505]], "relaxed_in": "r²SCAN+U (U = 1.4 eV on Ti and 3 eV on W)", "starting_structure": "a calculated one from the Alexandria database"}, "ground_state": {"method": "r²SCAN+U", "program": "dft", "energy_above_hull_meV_per_atom": 35, "magnetic_order": "ferrimagnetic", "kind_of_order_is_decided_in_this_method": false}, "notes_on_the_results": {"notes": ["Where the asymmetry is near 1, Vzz's sign and axis say little.", "The remaining notes are on the crystal's structure and ground state.", "The crystal's relaxation began in space group R3c with 36 atoms in the primitive cell, and didn't keep that symmetry.", "The lowest calculated mixture of competing phases rests on the fitted energy of W, with which that metal's compounds are usually off by 0.1 eV for each of its atoms, and seldom by over 0.3. Alloys and other metal-rich compounds of W are left out in r²SCAN+U, and one of them might lower the mixture.", "The magnetic order is undecided, since the lowest states are too close to rank with confidence.", "The gap depends on the order: in r²SCAN+U and on the same k-points, another state, with opposed spins and no net moment, has a gap that is 0.07 eV wider.", "The electrons with a U may settle in several states, and this is the lowest that a search found in this cell."]}, "run_times": {"this_property": ["r²SCAN+U single point with electric field gradients (36 atoms, 128 k-points, spin-polarised): 2.8 min on 16 vCPUs (AMD EPYC)."]}}